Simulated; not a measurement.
{"formula": "TlSrInTe3", "space_group": "Cmcm", "property": "Bader charges", "method": {"name": "r²SCAN+rVV10, with Bader's analysis of the density", "program": "our DFT code", "known_error": "In our tests on over 100 crystals, our DFT code's and VASP's mean charges of an element differed by 0.01 e in the median, and by about 0.3 e at most, in perchlorates, where our DFT code's match a calculation with all the electrons."}, "notes": ["A Bader charge is not an oxidation state: in a salt it's usually smaller, and in an alloy it also counts how the atoms share the space.", "Our own script averages the atoms' charges, and gives any maximum of the density on a bond between two like atoms of a non-metal or metalloid to those atoms.", "The values leave out spin–orbit coupling.", "The remaining notes are on the crystal's structure and ground state.", "Without spin–orbit coupling, a narrow gap in r²SCAN+rVV10 of a compound of Sb, Te, Hg or Tl can be too wide as well as too narrow.", "With spin–orbit coupling a gap in r²SCAN+rVV10 is usually too narrow, so it needn't be nearer the real one than the gap without."], "structure": {"cell": {"a": 4.565, "b": 15.104, "c": 12.595}, "sites": [["Tl", "4c", 0, 0.2463, 0.25], ["Sr", "4a", 0, 0, 0], ["In", "4c", 0, 0.5427, 0.25], ["Te", "4c", 0, 0.9237, 0.25], ["Te", "8f", 0, 0.3518, 0.571]], "relaxed_in": "r²SCAN+rVV10", "starting_structure": "a calculated one from the Open Quantum Materials Database"}, "values": {"mean_charges_e": {"Tl": 0.52, "Sr": 1.47, "In": 0.7, "Te": -0.89}, "mean_basin_volumes_Å3": {"Tl": 32.7, "Sr": 20.3, "In": 23.1, "Te": 47.0}}, "ground_state": {"method": "r²SCAN+rVV10", "program": "our DFT code", "energy_above_hull_meV_per_atom": 66, "magnetic_order": "none"}, "run_times": {"this_property": ["Our DFT code, r²SCAN+rVV10 single point with Bader charges (12 atoms, 96 k-points): 52 s on 4 vCPUs (Intel Xeon)."]}}